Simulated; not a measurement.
{"formula": "TaRu", "space_group": "P4/mmm", "property": "Raman spectrum", "method": {"name": "harmonic modes at Γ, from force constants by perturbation theory in r²SCAN", "program": "The DFT code, with our own scripts for the modes and their symmetries", "known_error": "In our tests on 8 metals, half of 23 measured Raman lines were met within 2.1%, but three were 13 to 15% off."}, "notes": ["The k-points can move a metal's low modes far: in our tests a denser mesh raised one by half in one metal, and made a large imaginary one real in another.", "The values leave out spin–orbit coupling.", "The remaining notes are on the crystal's structure and ground state.", "A real form can lie above another if it is made at high pressure or temperature. DFT can also misrank two forms, as r²SCAN puts rutile above anatase, and hcp Co above bcc."], "caution": "Some of these results are doubtful; see the notes after them.", "values": {"lines_allowed_by_symmetry": 0, "strongest_line_cm-1": null, "strongest_line_percent_of_area": null, "strongest_line_efficiency_1e-9_per_cm_per_sr": 0, "total_efficiency_1e-9_per_cm_per_sr": 0, "lines": [], "optical_modes_by_where_symmetry_allows_them": {"infrared": "A2u + Eu"}}, "structure": {"cell": {"a": 3.044, "c": 3.393}, "sites": [["Ta", "1a", 0, 0, 0], ["Ru", "1d", 0.5, 0.5, 0.5]], "relaxed_in": "r²SCAN", "starting_structure": "a measured one from the Crystallography Open Database"}, "ground_state": {"method": "r²SCAN", "program": "dft", "energy_above_hull_meV_per_atom": 76, "magnetic_order": "none"}, "notes_on_the_results": {"notes": ["There is no first-order Raman line. Weaker scattering by pairs of phonons isn't calculated.", "Its harmonic spectrum, by frozen waves, has a mode of 145i cm⁻¹ at R, so the crystal may distort at 0 K, and all of this is for the undistorted structure.", "The remaining notes are on the crystal's structure and ground state.", "The crystal lies 76 meV per atom above another structure of this formula, one from our own calculations in space group P2/m."]}, "run_times": {"this_property": ["r²SCAN DFPT Γ-point phonons with their ground state (2 atoms, 6,300 k-points): 43 s on 16 vCPUs (AMD EPYC)."]}}